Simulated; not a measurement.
{"film": "amorphous InGaZnO₄ (cooled at 270 K/ps)", "defect": "one added H", "method": "Plane-wave PAW DFT in VASP 6.6.1, with the potentials In_d, Ga_d_GW, Zn, O and H, at 450 eV, in a periodic amorphous cell of about 72 metal atoms, made self-consistent at the one k-point (¼, ¼, ¼). Each run begins with a rough one in PBEsol, which in a charged cell gives a BRMIX warning, as it starts from neutral atoms. Every run is a single point at a structure that r²SCAN relaxed in our DFT code, in a cell that a learned potential had quenched. A defect's structure is a minimum from a search about one site. It needn't be the lowest there, nor its charge the stable one. The cell has one defect for about 100 O, and a uniform background cancels any charge. Its O are matched to the perfect film's by the least movement, which also names any vacant site, and a distance from the defect is from the nearest of that site and its H. r²SCAN and LAK are meta-GGAs, and HSE06 is a screened hybrid. A hyperfine coupling, as ESR or ENDOR sees it, is between the cell's one unpaired electron and a nucleus, with the atoms at rest, scalar relativity and no spin–orbit coupling. It has an isotropic (Fermi contact) part and a dipolar one, and its principal values include both. The core's polarisation is included for O, and left out for the metals. The nuclear g-factors are 5.586 for ¹H, −0.758 for ¹⁷O, 1.231 for ¹¹⁵In, 1.344 for ⁶⁹Ga and 0.350 for ⁶⁷Zn, from PySCF's table. An atom's spin is that within its own sphere, so the atoms' spins add up to less than one, and H's small sphere holds only about 37% of a neutral H atom's. The spread is the share of the atoms over which the spin lies, by the participation ratio of their spins' sizes. The pattern's standard deviation is that in field of all the ESR lines together, resolved splittings included, from the couplings of all the cell's In, Ga and H, taken as those isotopes, over all directions, at a g of 2 and in a much greater field. It isn't one line's width, and where one nucleus gives most of it, ESR may see separate lines. In, Ga and Zn count as bonded to O within 2.65, 2.35 and 2.5 Å, and to H within 2.45, 2.2 and 2.25, and H to O within 1.3.", "film's_making": "The film is modelled by 8 cubic, periodic and stoichiometric cells of 168 atoms, with no surface and no hydrogen of their own. A learned potential cooled each from a melt, at 270 K/ps from 1,900 to 700 K, at no pressure. r²SCAN relaxed the cells to zero pressure, though a cube keeps a shear stress of about 1 GPa, and aged them: it put a vacancy (neutral, and +2) or a proton at each O, or a hydride beside each metal atom, relaxed, undid that and relaxed again, and kept any form that was over 0.04 eV lower with no O–O or metal–metal bond. A wider search can still find lower ones. A sputtered or ALD film isn't made so, and its structure may differ.", "known_errors": "Such a form is almost never the stable one, and many sites have none. Of about 2,100, 99% lay over the mean of the two neighbouring charges in HSE06, and a neutral H atom by 1.7 to 3.2 eV. In eight small radicals in r²SCAN, each element's largest principal values were on average within 3% of those of PySCF with all electrons. In another, whose spin lies in a p orbital of O, r²SCAN's isotropic part there was 50% too large, and HSE06's 4%. At a Zn with spin in its d shell, the core's term that is left out can exceed the isotropic coupling. In six defects' cells in r²SCAN, four k-points moved the largest isotropic coupling by at most 3%, though in three the gap closed, so a larger cell, which wasn't tried, might not hold the electron so. LAK's and HSE06's values are at r²SCAN's structure, and would differ at their own. No second code has repeated a film.", "lab_check": "Against the largest principal values at ten nuclei, of interstitial Zn in ZnSe, H in CaF₂, muonium in MgO and the radicals ZnH, GaO and InO, HSE06's median miss was 5%, with eight within 30%, which passes our bars of 15% and three quarters. r²SCAN's was 5%, and LAK's 6%. But the only Ga and In among them, in GaO and InO, were 46 and 68% too small in HSE06, 30 and 44% in r²SCAN, and 10 and 12% in LAK. We found no measured coupling of a vacancy, or in a film.", "series": "Hyperfine couplings: added H atoms in amorphous InGaZnO₄ (cooled at 270 K/ps)", "cell": {"name": "cell 7, site 145", "atoms_with_no_defect": "In24 Ga24 Zn24 O96", "side_Å": 12.9, "film's_density_g/cm³": 5.75}, "charge": "0", "hydrogen_is": "H on metal", "about_this_form": ["This form is a minimum in r²SCAN, but not in HSE06. Relaxing it in HSE06 in our DFT code led to another structure, with a move of 2.0 Å and a formation energy about 1.5 eV lower, whose highest electron lies in the conduction band. All values here, HSE06's included, are at r²SCAN's structure."], "electrons": "one fewer than O²⁻, OH⁻, H⁻ and H₂ need, as with a neutral H atom or a hole on O", "energy_over_the_mean_of_the_two_neighbouring_charges'_forms_(at_−1,_the_one_that_was_searched_as_H⁻_on_metal)_in_HSE06_in_dft,_which_is_positive_if_this_form_is_never_the_stable_one_eV": 2.15, "spin's_spread": {"r²SCAN": 0.05, "LAK": 0.051, "HSE06": 0.038}, "atom_with_the_most_spin_in_its_sphere": {"r²SCAN": "H 168", "LAK": "H 168", "HSE06": "H 168"}, "nuclei,_which_are_any_H_and_the_atoms_with_the_most_spin_or_contact_density": [{"nucleus": "¹H of atom 168", "neighbours_(and_how_many_O_each_metal_has)": "Zn at 1.74 Å (4 O), In at 2.06 Å (5 O); nearest O at 2.33 and 2.42 Å", "spin_in_s,_p_and_d": {"r²SCAN": "0.185 0.001 0.000", "LAK": "0.182 0.000 0.000", "HSE06": "0.221 0.000 0.000"}, "isotropic_coupling_MHz": {"HSE06": 842}, "principal_values_MHz": {"HSE06": [839, 841, 846]}}, {"nucleus": "¹⁷O of atom 145", "neighbours_(and_how_many_O_each_metal_has)": "Ga at 1.85 Å (4 O), In at 2.11 Å (5 O), In at 2.21 Å (6 O)", "from_the_defect_Å": 2.43, "in_the_perfect_film": "Ga at 1.88 Å (4 O), In at 2.08 Å (5 O), Zn at 2.28 Å (5 O), In at 2.36 Å (6 O)", "moved_from_there_Å": 0.53, "spin_in_s,_p_and_d": {"r²SCAN": "0.003 0.141 0.000", "LAK": "0.004 0.145 0.000", "HSE06": "0.004 0.159 0.000"}, "isotropic_coupling_MHz": {"HSE06": -21.5}, "principal_values_MHz": {"HSE06": [9.0, 9.5, -82.9]}}, {"nucleus": "¹⁷O of atom 103", "neighbours_(and_how_many_O_each_metal_has)": "Ga at 1.94 Å (4 O), Zn at 2.03 Å (5 O), Ga at 2.04 Å (5 O), Zn at 2.07 Å (4 O)", "from_the_defect_Å": 2.33, "in_the_perfect_film": "Ga at 1.94 Å (4 O), Ga at 2.02 Å (5 O), Zn at 2.04 Å (6 O), Zn at 2.08 Å (5 O)", "moved_from_there_Å": 0.18, "spin_in_s,_p_and_d": {"r²SCAN": "0.004 0.113 0.000", "LAK": "0.004 0.118 0.000", "HSE06": "0.004 0.116 0.000"}, "isotropic_coupling_MHz": {"HSE06": -29.0}, "principal_values_MHz": {"HSE06": [-6.4, -6.5, -74.2]}}, {"nucleus": "⁶⁷Zn of atom 63", "neighbours": "O at 1.96, 2.03, 2.05 and 2.07 Å; H at 1.74 Å; nearest metal Zn at 2.74 Å", "from_the_defect_Å": 1.74, "in_the_perfect_film": "O at 1.97, 2.06, 2.08, 2.11 and 2.28 Å; nearest metal Zn at 2.77 Å", "moved_from_there_Å": 0.17, "spin_in_s,_p_and_d": {"r²SCAN": "-0.006 0.001 0.064", "LAK": "-0.006 0.000 0.068", "HSE06": "-0.005 0.004 0.055"}, "isotropic_coupling_MHz": {"HSE06": -26.3}, "principal_values_MHz": {"HSE06": [-10.2, -31.6, -37.2]}}, {"nucleus": "¹¹⁵In of atom 6", "neighbours": "O at 2.06, 2.11, 2.11, 2.17 and 2.20 Å; H at 2.06 Å; nearest metal Zn at 3.17 Å", "from_the_defect_Å": 2.06, "in_the_perfect_film": "O at 2.05, 2.08, 2.09, 2.15 and 2.20 Å; nearest metal Zn at 3.18 Å", "moved_from_there_Å": 0.07, "spin_in_s,_p_and_d": {"r²SCAN": "-0.008 -0.002 0.019", "LAK": "-0.008 -0.003 0.018", "HSE06": "-0.011 -0.003 0.020"}, "isotropic_coupling_MHz": {"HSE06": -300}, "principal_values_MHz": {"HSE06": [-270, -311, -318]}}, {"nucleus": "⁶⁹Ga of atom 26", "neighbours": "O at 1.83, 1.85, 1.85 and 1.86 Å; nearest metal Zn at 3.13 Å", "from_the_defect_Å": 3.06, "in_the_perfect_film": "O at 1.83, 1.84, 1.85 and 1.88 Å; nearest metal Zn at 2.98 Å", "moved_from_there_Å": 0.09, "spin_in_s,_p_and_d": {"r²SCAN": "-0.001 -0.003 0.001", "LAK": "-0.002 -0.003 0.001", "HSE06": "-0.001 -0.003 0.001"}, "isotropic_coupling_MHz": {"HSE06": -24.9}, "principal_values_MHz": {"HSE06": [-24.3, -25.0, -25.5]}}, {"nucleus": "¹¹⁵In of atom 9", "neighbours": "O at 2.12, 2.21, 2.22, 2.23, 2.24 and 2.28 Å; nearest metal Ga at 2.92 Å", "from_the_defect_Å": 3.62, "in_the_perfect_film": "O at 2.11, 2.21, 2.23, 2.23, 2.24 and 2.36 Å; nearest metal Ga at 2.93 Å", "moved_from_there_Å": 0.09, "spin_in_s,_p_and_d": {"r²SCAN": "-0.001 -0.001 0.001", "LAK": "-0.001 -0.002 0.000", "HSE06": "-0.001 -0.001 0.000"}, "isotropic_coupling_MHz": {"HSE06": -32.9}, "principal_values_MHz": {"HSE06": [-32.1, -33.1, -33.5]}}], "ESR_pattern's_standard_deviation_mT": {"whole": {"r²SCAN": 27.6, "LAK": 25.6, "HSE06": 34.5}, "without_the_nucleus_that_adds_most": {"r²SCAN": 13.6, "LAK": 13.4, "HSE06": 15.6}}, "run_times": ["r²SCAN single point with spin, and hyperfine couplings, in VASP (169 atoms): 2,152 s on 16 vCPUs (AMD EPYC).", "LAK single point with spin, and hyperfine couplings, in VASP (169 atoms): 1,780 s on 16 vCPUs (Intel Xeon).", "HSE06 single point with spin, and hyperfine couplings, in VASP (169 atoms): 8,444 s on 32 vCPUs (AMD EPYC)."]}